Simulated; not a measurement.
{"formula": "C4H6Cl2CuN2O2", "space_group": "Pc", "property": "effective masses", "method": {"name": "r²SCAN+rVV10 without spin–orbit coupling or phonons, as the bare bands' conductivity masses, averaged over each edge's carriers at 300 K", "program": "The DFT code and BoltzTraP2 26.3.1"}, "notes": ["A carrier's mass is the harmonic mean over directions.", "The distance to the next band is the least at one k-point, among the states within 0.1 eV of the edge.", "A density-of-states mass is that of one band with both spins which would hold as many carriers.", "The moments are held in their order, which a real crystal may have lost at 300 K. Another order, even of nearly the same energy, can halve or double a heavy mass.", "Values are capped at 50 mₑ. A heavier mass is only rough, and the interpolation's noise can make it far too light.", "Coordinates of k are in the reciprocal axes of the conventional cell.", "The remaining notes are on the crystal's structure and ground state.", "r²SCAN binds monovalent Cu in oxides too weakly against divalent Cu and the metal, by about 0.1 eV for each Cu atom in our test against measurement. So it makes Cu₂O unstable against CuO and Cu, though the real one is stable. r²SCAN binds monovalent Cu in halides too weakly against divalent Cu and the metal, by 0.3 to 0.5 eV for each Cu atom in our tests against measurement. So it makes the real CuCl, CuBr and CuI unstable, and halides with less Cu too stable.", "Without a U, the gap in r²SCAN+rVV10 of a compound with moments on an open d shell can be several times too narrow.", "r²SCAN+rVV10 can choose the wrong magnetic order, or give one to a crystal that really has none."], "caution": "Some of these results are doubtful; see the notes after them.", "structure": {"cell": {"a": 9.477, "b": 3.724, "c": 11.87, "beta": 121.13}, "sites": [["Cu", "2a", -0.0005, 0.1833, 0.0009], ["C", "2a", 0.2884, -0.0047, 0.9818], ["C", "2a", 0.3541, 0.291, 0.177], ["C", "2a", 0.4528, 0.0748, 0.5255], ["C", "2a", 0.5674, 0.0373, 0.1502], ["O", "2a", 0.0579, 0.1205, 0.656], ["O", "2a", 0.3185, 0.4707, 0.2466], ["N", "2a", 0.2394, 0.1606, 0.0554], ["N", "2a", 0.5173, 0.2159, 0.2211], ["H", "2a", 0.1504, 0.2957, 0.6888], ["H", "2a", 0.1914, 0.0892, 0.3848], ["H", "2a", 0.4884, 0.2157, 0.4646], ["H", "2a", 0.6031, 0.3137, 0.3126], ["H", "2a", 0.6988, -0.0064, 0.1965], ["H", "2a", 0.9662, 0.2364, 0.6563], ["Cl", "2a", 0.7527, 0.2724, 0.9811], ["Cl", "2a", 0.9365, 0.4481, 0.3325]], "relaxed_in": "r²SCAN+rVV10", "starting_structure": "a measured one from the Crystallography Open Database"}, "values": {"electron_mass_mₑ": 42, "electron_masses_by_direction_mₑ": {"at 5° from a": 24, "at 5° from the normal to the ab plane": "over 50", "along b": "over 50"}, "electron_density_of_states_mass_mₑ": 12, "effective_density_of_conduction_states_at_300_K_per_cm3": 1e+21, "conduction_bottom_at": "zone-boundary point k = (0.5, 0.5, 0)", "distance_to_the_next_conduction_band_of_its_spin_eV": 0.0, "distance_to_the_conduction_bottom_of_the_other_spin_eV": 1.09, "hole_mass_mₑ": 18, "hole_masses_by_direction_mₑ": {"along a": 11, "normal to the ab plane": 20, "along b": 34}, "hole_density_of_states_mass_mₑ": 9.3, "effective_density_of_valence_states_at_300_K_per_cm3": 7.2e+20, "valence_top_at": "near k = (0.43, 0, −0.47)", "distance_to_the_next_valence_band_of_its_spin_eV": 0.0, "distance_to_the_valence_top_of_the_other_spin_eV": 0.29}, "ground_state": {"method": "r²SCAN+rVV10", "program": "dft", "energy_above_hull_meV_per_atom": 159, "magnetic_order": "ferromagnetic", "kind_of_order_is_decided_in_this_method": false}, "notes_on_the_results": {"notes": ["Electrons, whose edge lies at the zone-boundary point k = (0.5, 0.5, 0): 24.0 mₑ at 5° from a, 58 at 5° from the normal to the ab plane and 76 along b, with a harmonic mean of 41.6. Their density-of-states mass, that of one band with both spins which would hold as many carriers as all their valleys do, is 11.8 mₑ. At the edge's own wavevector, the next band of its spin lies 0.05 eV higher. Among the states within 0.1 eV of the edge, that vertical distance falls to zero. The other spin's edge lies about 1.09 eV higher.", "HSE06 puts the valence top at zone-boundary point k = (0, 0.5, 0), so the holes' masses may differ from these.", "The gap of these bands, 1.52 eV, is well under HSE06's, 3.38, but HSE06 can overstate the gaps of such compounds, so either may be the nearer.", "The remaining notes are on the crystal's structure and ground state.", "The magnetic order is undecided, since the lowest states are too close to rank with confidence.", "The gap depends on the order: in r²SCAN+rVV10 and on the same k-points, another state, with opposed spins and no net moment, has a gap that is 0.05 eV wider."], "on_the_method": {"known_error": "We have no test on magnets or on crystals of molecules or on bands as narrow as its electrons' and holes', whose masses depend strongly on the functional, and whose real carriers often hop as small polarons."}}, "run_times": {"this_property": ["r²SCAN+rVV10 single point with band energies, 6 runs (34 atoms, 128 k-points, spin-polarised): from 47 s (bands at 1 k-point) to 2.0 min (bands at 320 k-points) on 16 vCPUs, summing to 7.8 min.", "BoltzTraP2, band interpolation and Boltzmann transport (34 atoms, 8 bands, 290 irreducible k-points): 5 s on 4 vCPUs (AMD EPYC).", "Together these used 2.1 vCPU-hours."]}}